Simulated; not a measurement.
{"formula": "Ti3VS6", "space_group": "P-31c", "property": "magnetic ground state among collinear orders", "method": {"name": "r²SCAN", "program": "dft", "known_error": "On metals of V to Ni other than oxides and halides in our tests, it told rightly whether a magnet has a net moment or is an antiferromagnet in 82 of 96, made strong magnets' net moments 14% too large on average, and gave moments to 13 of 22 that have no magnetic order. Its competing phases and elements may have used any of our builds. Put on one zero, their energies agreed within 0.13 meV per atom in nine of ten, but about one magnetic run in fifty ended in another state."}, "notes": ["The moments are spins alone, and a site's is that within a sphere whose radius is about 0.4 of its atom's shortest bond.", "Plain r²SCAN's moments in the antiferromagnetic metals that we tested were about right where the measured ones are large, but 1 to 2 μB too high where those are about 2 μB or less. Plain r²SCAN also gives moments, small or large, to many metals that have no magnetic order.", "Without a U, r²SCAN can turn an insulating sulfide or selenide with moments into a metal, as r²SCAN did GaV₄S₈ in our tests, though most such metals had no gap in HSE06 either."], "caution": "Some of these results are doubtful; see the notes after them.", "values": {"magnetic_order": "antiferromagnetic", "kind_of_order_is_decided_in_this_method": true, "net_moment_μB_per_formula_unit": 0.0, "site_moments_μB": {"V": [1.98, -1.98]}, "list_of_orders": [{"order": "spins opposed in 2/3 of the V–V pairs at 5.92 Å and 2/3 at 6.77 Å", "energy_meV_per_magnetic_atom": -12.2}, {"order": "the ground state's order (spins opposed in none of the V–V pairs at 5.92 Å and all at 6.77 Å)", "energy_meV_per_magnetic_atom": -12.0}, {"order": "spins opposed in none of the V–V pairs at 5.92 Å and half at 6.77 Å", "energy_meV_per_magnetic_atom": -6.8}, {"order": "spins opposed in 2/3 of the V–V pairs at 5.92 Å and half at 6.77 Å", "energy_meV_per_magnetic_atom": -6.6}, {"order": "parallel spins", "energy_meV_per_magnetic_atom": 0}]}, "structure": {"cell": {"a": 5.908, "c": 11.735}, "sites": [["Ti", "2b", 0, 0, 0], ["Ti", "4f", "1/3", "2/3", 0.5051], ["V", "2c", "1/3", "2/3", 0.25], ["S", "12i", 0.0045, 0.3355, 0.1236]], "relaxed_in": "r²SCAN", "starting_structure": "a calculated one from the Open Quantum Materials Database"}, "ground_state": {"method": "r²SCAN", "program": "dft", "energy_above_hull_meV_per_atom": 0}, "notes_on_the_results": {"notes": ["By their coarse meshes of k-points, the list's energies can be several meV off.", "Spins are parallel out to 5.91 Å, and opposed in all of the V–V pairs at 6.79 Å and in all at 9.00 Å. The spins form alternating (001) layers, 5.9 Å apart.", "This is the lowest state found from nine collinear starts. The list's distances and energies, per V, are from rougher runs with fewer k-points, on the structure relaxed from parallel spins. With the two compared states relaxed and with the full k-points, this state lies 17.2 meV per V below parallel spins. The order that is lowest in the list has no final run to set against this one, so the pattern of the opposed spins is in doubt. The list leaves out further states, from +0.5 up."]}}